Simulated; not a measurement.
{"formula": "Co2PtSe4", "space_group": "Fd-3m", "property": "band gap", "method": {"name": "HSE06, without phonons or spin–orbit coupling, but for the values that name the coupling", "program": "dft", "known_error": "In our tests HSE06 closed several narrow gaps, of up to 0.3 eV, and an optical one of 0.75 eV. A zero can also be false where the real crystal has a lower symmetry."}, "notes": ["The calculation keeps the crystal's symmetry, so it could miss a gap that needs orbitals or charges to order, or atoms to pair."], "values": {"band_gap_eV": 0.0, "band_gap_with_spin_orbit_eV": 0.0}, "structure": {"origin_choice": 2, "cell": {"a": 10.036}, "sites": [["Co", "16c", 0, 0, 0], ["Pt", "8b", 0.375, 0.375, 0.375], ["Se", "32e", 0.2359, 0.2359, 0.2359]], "relaxed_in": "r²SCAN", "starting_structure": "a guess, made by putting other elements into a known structure and scaling its cell"}, "ground_state": {"method": "r²SCAN", "program": "dft", "energy_above_hull_meV_per_atom": 61, "band_gap_eV": 0.0, "band_gap_with_spin_orbit_eV": 0.0, "magnetic_order": "none"}, "notes_on_the_results": {"notes": ["When HSE06 is made self-consistent with spin–orbit coupling, there is still no gap."]}, "run_times": {"this_property": ["HSE06 single point with band energies (14 atoms, 4×4×4 k-mesh, bands at 2 k-points): 31 s on 16 vCPUs (AMD EPYC).", "HSE06 single point (14 atoms, 4×4×4 k-mesh): 19 s on 16 vCPUs (AMD EPYC).", "r²SCAN+SOC single point with band energies (14 atoms, 5×5×5 k-mesh, with a search for the band edges over many further k-points): 37 s on 16 vCPUs (Intel Xeon).", "HSE06+SOC single point with band energies (14 atoms, 4×4×4 k-mesh, bands at 1 k-point): 3.5 min on 32 vCPUs (AMD EPYC).", "Together these used 2.3 vCPU-hours."]}}